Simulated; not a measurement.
{"formula": "WFe4Al3", "space_group": "P4/mmm", "property": "magnetic ground state among collinear orders", "method": {"name": "r²SCAN", "program": "dft", "known_error": "On metals of V to Ni other than oxides and halides in our tests, it told rightly whether a magnet has a net moment or is an antiferromagnet in 82 of 96, made strong magnets' net moments 14% too large on average, and gave moments to 13 of 22 that have no magnetic order. Its competing phases and elements may have used any of our builds. Put on one zero, their energies agreed within 0.13 meV per atom in nine of ten, but about one magnetic run in fifty ended in another state."}, "notes": ["The moments are spins alone, and a site's is that within a sphere whose radius is about 0.4 of its atom's shortest bond.", "A label such as Fe1 counts that element's sites, in the structure's order.", "The values with spin–orbit coupling rest on a further run, with no atom moved and the spins started along c. All the others leave it out.", "r²SCAN puts the magnetic metals Cr, Fe and Co too low in energy beside many of their compounds, so one that has been made can seem unstable, most of all where that element is among its competing phases.", "Plain r²SCAN's moments in the antiferromagnetic metals that we tested were about right where the measured ones are large, but 1 to 2 μB too high where those are about 2 μB or less. Plain r²SCAN also gives moments, small or large, to many metals that have no magnetic order."], "caution": "Some of these results are doubtful; see the notes after them.", "structure": {"cell": {"a": 2.98, "c": 11.498}, "sites": [["W", "1a", 0, 0, 0], ["Fe", "2h", 0.5, 0.5, 0.1318], ["Fe", "2h", 0.5, 0.5, 0.3822], ["Al", "1b", 0, 0, 0.5], ["Al", "2g", 0, 0, 0.2556]], "relaxed_in": "r²SCAN", "starting_structure": "a calculated one from the Alexandria database"}, "values": {"magnetic_order": "antiferromagnetic", "kind_of_order_is_decided_in_this_method": true, "net_moment_μB_per_formula_unit": 0.0, "site_moments_μB": {"Fe1": [2.22, -2.22], "Fe2": [2.17, -2.17]}, "with_spin_orbit": {"sizes_of_spin_moments_μB": {"Fe": 2.19}}, "without_it_on_the_same_k_points": {"sizes_of_spin_moments_μB": {"Fe": 2.2}}, "list_of_orders": [{"order": "the ground state's order (spins opposed in none of the Fe2–Fe2 pairs at 2.71 Å, none of the Fe1–Fe2 pairs at 2.88 Å and all of the Fe1–Fe1 pairs at 2.98 Å)", "energy_meV_per_magnetic_atom": -161}, {"order": "spins opposed in all of the Fe2–Fe2 pairs at 2.71 Å, none of the Fe1–Fe2 pairs at 2.88 Å and all of the Fe1–Fe1 pairs at 2.98 Å", "energy_meV_per_magnetic_atom": -73}, {"order": "spins opposed in none of the Fe2–Fe2 pairs at 2.71 Å, all of the Fe1–Fe2 pairs at 2.88 Å and all of the Fe1–Fe1 pairs at 2.98 Å", "energy_meV_per_magnetic_atom": -70}, {"order": "parallel spins", "energy_meV_per_magnetic_atom": 0}]}, "ground_state": {"method": "r²SCAN", "program": "dft", "energy_above_hull_meV_per_atom": 91}, "notes_on_the_results": {"notes": ["By their coarse meshes of k-points, the list's energies can be several meV off.", "Spins are parallel out to 2.88 Å, and opposed in all of the Fe1–Fe1 pairs at 2.98 Å and in all of the Fe2–Fe2 pairs at 2.98 Å.", "This is the lowest state found from 39 collinear starts. The list's distances and energies, per Fe, are from rougher runs with fewer k-points, on one structure close to the final one. With the two compared states relaxed and with the full k-points, this state lies 141 meV per Fe below parallel spins. The list leaves out further states, from −29 up."]}}